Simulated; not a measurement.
{"formula": "GdS", "space_group": "Fm-3m", "property": "magnetic ground state among collinear orders", "method": {"name": "r²SCAN", "program": "dft", "known_error": "On compounds whose moments are Gd's in our tests, it told rightly whether a magnet has a net moment or is an antiferromagnet in 74 of 88, and gave a net moment to 14 of the 68 antiferromagnets. Its competing phases and elements may have used one too. Put on one zero, their energies agreed within 0.13 meV per atom in nine of ten, but about one magnetic run in fifty ended in another state."}, "notes": ["The moments are spins alone, and a site's is that within a sphere whose radius is about 0.4 of its atom's shortest bond.", "r²SCAN can choose the wrong magnetic order in a metal."], "caution": "Some of these results are doubtful; see the notes after them.", "structure": {"cell": {"a": 5.59}, "sites": [["Gd", "4a", 0, 0, 0], ["S", "4b", 0.5, 0.5, 0.5]], "relaxed_in": "r²SCAN", "starting_structure": "a calculated one from the Materials Project"}, "values": {"magnetic_order": "antiferromagnetic", "kind_of_order_is_decided_in_this_method": true, "net_moment_μB_per_formula_unit": 0.0, "site_moments_μB": {"Gd": [7.03, -7.03]}, "list_of_orders": [{"order": "the ground state's order (spins opposed in half of the Gd–Gd pairs at 3.95 Å and all at 5.59 Å)", "energy_meV_per_magnetic_atom": -47}, {"order": "spins opposed in 2/3 of the Gd–Gd pairs at 3.95 Å and 1/3 at 5.59 Å", "energy_meV_per_magnetic_atom": -34}, {"order": "spins opposed in 2/3 of the Gd–Gd pairs at 3.95 Å and none at 5.59 Å", "energy_meV_per_magnetic_atom": -16.0}, {"order": "parallel spins", "energy_meV_per_magnetic_atom": 0}]}, "measured": ["The measured magnetic order is antiferromagnetic, at low temperature (quoted by Sanchez et al., Physics Letters A, 1985).", "A real order can be non-collinear, or repeat over a longer distance than any of the few arrangements that are calculated."], "ground_state": {"method": "r²SCAN", "program": "dft", "energy_above_hull_meV_per_atom": 0}, "notes_on_the_results": {"notes": ["By their coarse meshes of k-points, the list's energies can be several meV off.", "Spins are opposed in half of the Gd–Gd pairs at 3.95 Å and in all at 5.59 Å. The spins form alternating (111) layers, 3.2 Å apart. The pairs that S bridges at over 140° are Gd–S–Gd at 5.59 Å (180°), all opposed.", "This is the lowest state found from four collinear starts. The list's distances and energies, per Gd, are from rougher runs with fewer k-points, on the structure relaxed from parallel spins. With the two compared states relaxed and with the full k-points, this state lies 52 meV per Gd below parallel spins.", "In its magnetic order, a distortion strains the crystal by up to 0.2%, which is averaged out in the structure that is given."]}}